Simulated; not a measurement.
{"formula": "RbDyW2O8", "space_group": "P-3m1", "property": "refractive index and optical absorption", "method": {"name": "r²SCAN by independent particles, moved to HSE06's gap, without excitons, local fields, phonons or spin–orbit coupling", "program": "our DFT code", "known_error": "We have no test with 4f electrons held in the core, and in our tests on 54 other crystals with direct gaps over 1.2 eV, it missed the refractive index measured below the gap by 3% on average."}, "notes": ["The 4f electrons of Dy are held in the core, so every transition from or to them is missing, and the real crystal can absorb light below these onsets.", "The onsets share the error of HSE06's gap. In our tests on 35 oxides of early transition metals to which it gave over 4 eV, HSE06's gap was always wider than the measured one, mostly an edge of absorption, by 1.0 eV on average.", "The remaining notes are on the crystal's structure and ground state.", "Dy is calculated as trivalent, with its 4f electrons held in the core, so their moment and levels are left out. Its PAW file is pslibrary's, regenerated with an added f projector that was set by agreement with VASP.", "The gap in r²SCAN is usually too narrow, but the 4f levels that are left out, above all Pr's and Tb's, can really lie inside a wide gap, and make the real one narrower still.", "With spin–orbit coupling a gap in r²SCAN is usually too narrow, so it needn't be nearer the real one than the gap without.", "The ground state's values with spin–orbit coupling are our DFT code's without it, plus the changes that VASP finds in r²SCAN, since our DFT code can't add it with our PAW files that hold 4f electrons in the core."], "caution": "Some of these results are doubtful; see the notes after them.", "structure": {"cell": {"a": 5.993, "c": 7.69}, "sites": [["Rb", "1a", 0, 0, 0], ["Dy", "1b", 0, 0, 0.5], ["W", "2d", "1/3", "2/3", 0.2453], ["O", "2d", "1/3", "2/3", 1.0193], ["O", "6i", 0.1701, 0.8299, 0.3205]], "relaxed_in": "r²SCAN", "starting_structure": "a calculated one from the Open Quantum Materials Database"}, "values": {"refractive_index_at_long_wavelengths": 1.72, "electronic_permittivity": 2.97, "refractive_index_at_589_nm": 1.75, "refractive_index_at_589_nm_by_polarisation": {"across c": 1.73, "along c": 1.78}, "birefringence_at_long_wavelengths": 0.043, "birefringence_at_589_nm": 0.045, "abbe_number": 39, "onset_of_direct_absorption_at_1_per_μm_eV": 6.28, "onset_above_band_gap_eV": 0.11, "onset_of_direct_absorption_at_10_per_μm_eV": 6.5, "direct_absorption_at_589_nm_per_μm": 0, "efficiency_of_an_ideal_solar_cell_0.5_μm_thick_by_direct_absorption_percent": 0.0}, "ground_state": {"method": "r²SCAN", "program": "our DFT code", "energy_above_hull_meV_per_atom": 56, "magnetic_order_without_4f_moments": "none"}, "notes_on_the_results": {"notes": ["Every transition is moved up by 1.08 eV, which makes the least direct gap 6.28 eV, as in HSE06. The band gap in HSE06 is 6.17 eV, and without phonons nothing is absorbed between the two.", "The transition across r²SCAN's least direct gap, at Γ, is allowed: its Kane energy 2|p|²/m is 1.03 eV, as a mean over polarisations (0.40 across c and 2.3 along c). Several states lie at each end, and the Kane energy is summed over those at one end.", "The polarisations' onsets lie close together: their spread, from where one reaches 1 per μm to where all do, is 0.01 eV.", "Up to 13 eV, the mean ε₂, smoothed by 0.1 eV, has peaks of 5.2 at 7.1 eV, 3.4 at 8.9 eV and 3.4 at 10.7 eV.", "Spin–orbit coupling, which is left out, narrows the least direct gap by an estimated 0.15 eV, and may move the onsets by as much.", "The remaining notes are on the crystal's structure and ground state.", "The crystal lies 56 meV per atom above another structure of this formula, one built by analogy with a form of RbYW₂O₈, in space group C2/c.", "Another structure of this formula, one from the Materials Project in space group P2_1/c, lies 41 meV per atom below the crystal.", "The ground state's band edges weren't searched for again with spin–orbit coupling, so its gap with that may be too wide."]}, "run_times": {"this_property": ["Our DFT code, HSE06 single point with band energies (12 atoms, 36 k-points, bands at 3 k-points): 40 s on 16 vCPUs (Intel Xeon).", "Our DFT code, r²SCAN single point with independent-particle optics (12 atoms, 100 k-points, 110 bands, k·p interpolation between the k-points): 62 s on 4 vCPUs (Intel Xeon).", "Our DFT code, r²SCAN single point with independent-particle optics (12 atoms, 100 k-points, 1 k-point for the optics, 43 empty bands): 20 s on 4 vCPUs (Intel Xeon).", "Together these used 16 vCPU-minutes."]}}